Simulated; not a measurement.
{"formula": "BaMoO4", "space_group": "I4_1/a", "property": "the optical frequencies, with the atoms that move in each", "method": {"name": "lattice dynamics at Γ, starting from the crystal as relaxed in vdW-DF2", "program": "VASP 6.6.1", "run_in": "vdW-DF2", "as_run": ["VASP calculated the vibrations at Γ from displacements in vdW-DF2, for the relaxed crystal."], "in_general": "The harmonic frequencies at the zone centre of the primitive cell are calculated in the ground state's own method and magnetic order, for a metal or an insulator. They leave out the longitudinal shift, anharmonicity and the rest of the zone, so they can't show that a crystal is stable. Against 15 or more crystals' measurements, r²SCAN's and HSE06's highest frequency was typically 2 or 3% off, more if soft. Our DFT code gives the force constants, or VASP the forces on displaced atoms, from which our own scripts take them. The scripts impose the crystal's symmetry and the acoustic sum rule, and find the modes."}, "notes": ["VASP calculated the vibrations at Γ from displacements in vdW-DF2, for the relaxed crystal."], "structure": {"origin_choice": 2, "cell": {"a": 5.731, "c": 13.063}, "sites": [["Ba", "4a", 0, 0.25, 0.125], ["Mo", "4b", 0, 0.25, 0.625], ["O", "16f", 0.1183, 0.0162, 0.702]], "relaxed_in": "vdW-DF2", "starting_structure": "a measured one from the Crystallography Open Database"}, "values": {"lowest_optical_vibration_at_Γ_in_cm⁻¹": 78, "highest_vibration_at_Γ_without_the_longitudinal_shift_in_cm⁻¹": 839}, "notes_on_the_results": {"notes": ["Optical vibrations at Γ in cm⁻¹, each with the element that has the largest share of its kinetic energy: 78 (×2, 69% Ba), 82 (48% Mo), 99 (×2, 61% O), 107 (×2, 39% Mo), 119 (53% Ba), 131 (67% Ba), 138 (×2, 58% O), 144 (100% O), 183 (×2, 83% O), 198 (100% O), 271 (85% O), 304 (×2, 82% O), 304 (100% O), 308 (100% O), 332 (91% O), 343 (×2, 88% O), 353 (97% O), 354 (100% O), 748 (×2, 78% O), 752 (81% O), 761 (×2, 78% O), 788 (79% O), 837 (100% O), 839 (100% O). In a polar crystal these are the transverse frequencies.", "Each element's frequency in cm⁻¹, if one of its atoms moved in every primitive cell, all in step, with the other atoms held, as a root mean square over sites and directions: Ba 96, Mo 378 and O 468. The root mean square of all the frequencies at Γ, with the three acoustic ones as zero, is 414 cm⁻¹."]}, "run_times": {"this_calculation": ["VASP, vdW-DF2 forces in one displaced cell for Γ phonons, 10 runs (12 atoms, 4×4×4 k-mesh): 2.9 to 4.2 min each on 16 vCPUs, summing to 34 min."]}}